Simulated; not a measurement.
{"formula": "Rb3Ca2UTe6", "space_group": "C2/m", "property": "refractive index and optical absorption", "method": {"name": "r²SCAN+rVV10 by independent particles, moved to HSE06's gap, without excitons, local fields, phonons or spin–orbit coupling", "program": "dft", "known_error": "We have no test on magnets, and in our tests on 54 other crystals with direct gaps over 1.2 eV, it missed the refractive index measured below the gap by 3% on average."}, "notes": ["Spin–orbit coupling, which is left out, splits a partly filled f shell, and may change the gap and this spectrum markedly.", "The onsets share the error of HSE06's gap. We have no test on such magnets, and in our tests on four magnetic dioxides of actinides HSE06 missed the measured gap by 0.3 eV on average.", "The remaining notes are on the crystal's structure and ground state.", "A partly filled 5f shell has several states in r²SCAN, and a calculation can end in one that is up to 0.1 eV per atom above the lowest, with another gap and another ranking of the magnetic orders.", "The ground state's moments on uranium are the spins alone, without the orbital moments that spin–orbit coupling brings. The real moments on uranium, and their order, may be quite different, or they may vanish.", "With moments on an open 5f shell, the gap in r²SCAN+rVV10 was typically one to two thirds of HSE06's in our tests, both without spin–orbit coupling, which may narrow them.", "With spin–orbit coupling a gap in r²SCAN+rVV10 is usually too narrow, so it needn't be nearer the real one than the gap without.", "r²SCAN+rVV10 can choose the wrong magnetic order, or give one to a crystal that really has none."], "caution": "Some of these results are doubtful; see the notes after them.", "structure": {"cell": {"a": 7.891, "b": 13.655, "c": 8.795, "beta": 107.34}, "sites": [["Rb", "2a", 0, 0, 0], ["Rb", "4g", 0, 0.327, 0], ["Ca", "4h", 0, 0.1658, 0.5], ["U", "2d", 0, 0.5, 0.5], ["Te", "4i", 0.253, 0, 0.7041], ["Te", "8j", 0.2252, 0.3417, 0.7013]], "relaxed_in": "r²SCAN+rVV10", "starting_structure": "a calculated one from the Alexandria database"}, "values": {"refractive_index_at_long_wavelengths": 2.49, "electronic_permittivity": 6.22, "refractive_index_at_589_nm": 2.46, "refractive_index_at_589_nm_by_polarisation": {"along b": 2.32, "at 41° from c": 2.42, "at 23° from a": 2.64}, "birefringence_at_long_wavelengths": 0.159, "birefringence_at_589_nm": 0.322, "abbe_number": null, "onset_of_direct_absorption_at_1_per_μm_eV": 1.64, "onset_above_band_gap_eV": 0.05, "onset_of_direct_absorption_at_10_per_μm_eV": 1.76, "direct_absorption_at_589_nm_per_μm": 8.7, "efficiency_of_an_ideal_solar_cell_0.5_μm_thick_by_direct_absorption_percent": 28.7}, "ground_state": {"method": "r²SCAN+rVV10", "program": "dft", "energy_above_hull_meV_per_atom": 0, "magnetic_order": "antiferromagnetic"}, "notes_on_the_results": {"notes": ["Every transition is moved up by 0.47 eV, which makes the least direct gap 1.62 eV, as in HSE06. The band gap in HSE06 is 1.59 eV, and without phonons nothing is absorbed between the two.", "The transition across r²SCAN+rVV10's least direct gap is forbidden or nearly so: its Kane energy 2|p|²/m is under 0.01 eV. The first transition at that point whose mean Kane energy is 1 eV or more lies 2.13 eV higher.", "The polarisations' onsets lie close together: their spread, from where one reaches 1 per μm to where all do, is 0.04 eV.", "Up to 9 eV, the mean ε₂, smoothed by 0.1 eV, has 5 peaks, of which the lowest in energy and the most prominent are 4.2 at 1.8 eV, 4.1 at 2.9 eV, 6.7 at 4.2 eV and 7.1 at 6.1 eV.", "Light of 589 nm lies above the direct gap, so the index there is the real part of a complex one, which we haven't tested and which can change fast with the wavelength. The mean index rises by 0.3792 from 656 to 486 nm, for an Abbe number of 3.9, which doesn't count, since the crystal absorbs at or near those wavelengths.", "Sunlight (AM1.5G) offers 25.7 mA/cm² above the band gap of 1.59 eV, of which a film 500 nm thick on a mirror, with no reflection at its front, absorbs 24.2. With only the radiative loss of a perfect absorber with that gap, a film's efficiency would be 28.7%.", "In a magnet one shift for all transitions is crude, and those within an ion's own shell, which colour many such crystals, are missing. With uranium, spin–orbit coupling could lower the edge by anything from almost nothing to about 1.2 eV, and no value from this spectrum is corrected for that. If p, d or f levels of uranium and Te form a band edge, spin–orbit coupling mixes them, which can brighten a weak or forbidden transition, though not one that parity forbids. r²SCAN+rVV10 misplaces the f levels of uranium, so the transitions from or to them are unreliable.", "The remaining notes are on the crystal's structure and ground state.", "The ground state's band edges weren't searched for again with spin–orbit coupling, so its gap with that may be too wide."]}, "run_times": {"this_property": ["HSE06 single point with band energies, 2 runs (24 atoms, 8 k-points, bands at 7 k-points, spin-polarised): 15 to 24 min each on 32 vCPUs (Intel Xeon).", "PBEsol+U single point, 2 runs (24 atoms, 4 k-points, spin-polarised): 48 to 85 s each on 4 vCPUs (Intel Xeon).", "PBEsol+U search for the lowest filling of the orbitals (24 atoms, 4 k-points, spin-polarised, light settings): 21 min on 4 vCPUs (Intel Xeon).", "r²SCAN+rVV10 single point with independent-particle optics, 2 runs (24 atoms, 48 k-points, spin-polarised): 3.0 min (1 k-point for the optics, 85 empty bands) and 2.2 h (196 empty bands, k·p interpolation between the k-points) on 16 vCPUs (Intel Xeon).", "Together these used 59 vCPU-hours."]}}